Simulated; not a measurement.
{"formula": "SrSi7N10", "space_group": "Pc", "property": "point defect", "of": {"defect": "Si vacancy", "site": ["Si", "2a", 0.8419, 0.395, 0.5913]}, "method": {"name": "HSE06 supercell at one k-point, with the atoms held where r²SCAN left them after a search in PBEsol, and corrected for its size", "program": "VASP 6.6.1, with our DFT code for the band gap and the permittivities, and pydefect 0.10.1 for the correction", "known_error": "This sort of defect wasn't checked systematically, but donors' levels deeper than 0.1 eV were 0.3 eV from measured ones on average, and anion vacancies' 0.5 eV; it binds localised holes less deeply than our study in r²SCAN, by up to 2 eV in the widest gaps."}, "notes": ["At a charge of −2 or above, the vacancy's holes can bond the anions around it in many ways. So further starting structures brought those anions together, or moved one towards the empty site. The most promising new structures, if any, were also relaxed in r²SCAN, and count where it finds them clearly lower. A still lower one isn't ruled out.", "The remaining notes are on the crystal's structure and ground state.", "The gap in r²SCAN is typically 20 to 30% too narrow, by our tests."], "caution": "Some of these results are doubtful; see the notes after them.", "values": {"host_band_gap_eV": 5.32, "stable_charges": null, "transition_levels": [{"charges": "+1/-3", "above_valence_band_eV": null, "below_conduction_band_eV": null}, {"charges": "-3/-4", "above_valence_band_eV": 3.11, "below_conduction_band_eV": 2.21}]}, "structure": {"cell": {"a": 6.835, "b": 6.729, "c": 9.61, "beta": 106.11}, "sites": [["Sr", "2a", 0.005, 0.0507, 0.0054], ["Si", "2a", 0.1015, 0.3761, 0.3556], ["Si", "2a", 0.2852, 0.3654, 0.6721], ["Si", "2a", 0.4121, 0.0258, 0.3372], ["Si", "2a", 0.467, 0.3708, 0.9773], ["Si", "2a", 0.5972, 0.0267, 0.649], ["Si", "2a", 0.6548, 0.3805, 0.2811], ["Si", "2a", 0.8419, 0.395, 0.5913], ["N", "2a", 0.0635, 0.3821, 0.532], ["N", "2a", 0.2037, 0.156, 0.3335], ["N", "2a", 0.2471, 0.416, 0.8405], ["N", "2a", 0.3827, 0.1317, 0.6879], ["N", "2a", 0.4524, 0.4619, 0.1411], ["N", "2a", 0.5043, 0.1175, 0.9931], ["N", "2a", 0.6319, 0.1298, 0.3006], ["N", "2a", 0.6644, 0.4986, 0.4406], ["N", "2a", 0.7952, 0.1659, 0.6437], ["N", "2a", 0.872, 0.422, 0.2263]], "relaxed_in": "r²SCAN", "starting_structure": "a calculated one from the Materials Project"}, "ground_state": {"method": "r²SCAN", "program": "our DFT code", "energy_above_hull_meV_per_atom": 16, "magnetic_order": "none"}, "notes_on_the_results": {"notes": ["Charges from +4 to −4 were calculated, in a supercell of 72 atoms whose images lie 9.6 Å apart. There, at one mean-value k-point, away from Γ, VASP relaxed 61 defect structures with PBEsol, and then, with r²SCAN, the best at each charge that the defect held. A relaxation stops, often at its first step in the second functional, once it is predicted to gain under 4 meV more in the first or 8 meV in the second, and that gain is counted. One that runs out of steps may have up to 50 meV left. The size correction (after Kumagai and Oba) uses a static permittivity of 9 to 25 by axis. Of three sites it is on the one that is lowest at a charge of −4, by 0.19 and 0.80 eV in PBEsol. Its other charges were started only there, and on another site its levels may differ. Of the seven sites that Si has, only three were calculated.", "VASP then ran HSE06 on five of the defect's structures and on the perfect cell, with the atoms held. Those are the states that were stable in r²SCAN or might become so, and the hybrid hasn't tested any other charge. The valence-band top is the perfect cell's highest level, moved by r²SCAN's step from its k-point to the true top, and the gap of 5.3 eV is HSE06's by our DFT code.", "The study in r²SCAN has these doubts. The closed shell at a charge of 0 came out unstable beside a stable open one, from whose structure it wasn't started. So a lower form or spin of it may have been missed, and its energy and levels aren't settled. With the Fermi level at the valence-band top, N on Si's site and a distant vacancy of N together cost 1.1 eV less, so there this vacancy may turn into such a pair. By this method a hole also traps itself in the perfect crystal, by 0.60 eV, so no more than the rest of its depth binds it to the defect. Whether a charge more positive than −2 is stable isn't known, since that turns on an energy that this method can't give. The hybrid ran only on its structures, so a level beside a charge of 0 isn't settled here either.", "As the Fermi level rises through the gap, the defect's charge seems to go from +1 to −3, then −4. (+1/−3) isn't settled: at a charge of −1, a further hole may well be held like the one before it, but this method can't show by how much. The charge of +1 may not be stable at all, since the state at a charge of −2 may lie lower. (−3/−4) lies 3.11 eV above the valence-band top and 2.21 eV below the conduction-band bottom.", "Counting from the valence-band top, the study from r²SCAN's energies, in the same gap, has (+1/−3) unsettled at 1.67 eV; (−3/−4) at 3.32 eV. That study's energy at a charge of −3 isn't plain r²SCAN's, whose self-interaction tends to spread a carrier. The trapped hole's energy is taken from its orbital, as calculated in the same structure without that carrier. Not all of that study's levels are settled.", "At a charge of −4, one Sr atom nearby moves 1.1 Å towards the site, and then has 3 N at 2.47 to 2.75 Å, while one other Sr atom moves 0.7 Å. At a charge of −3, with one unpaired electron and 84% of the atoms' spin on one N, one Sr atom nearby moves 1.1 Å towards the site, and then has 3 N at 2.46 to 2.81 Å, while one other Sr atom moves 0.6 Å. At a charge of +1, with one unpaired electron and 52% of the atoms' spin on one Si, one N atom nearby moves 2.0 Å, into the empty site, and then has 3 N at 1.49 to 1.62 Å.", "At a charge of 0, HSE06 leaves a force of 1.1 eV/Å, net of any in the perfect cell, on an atom of a localised state that misses being stable by 0.11 eV, so that state might gain up to some tenths of an eV by relaxing. With self-interaction taken out, the study in r²SCAN traps a hole 3.32 eV from the valence-band top, at a charge of −3. Methods can differ by half an eV or more on such a carrier, even on one structure.", "These further numbers aren't settled. By HSE06's own states, at +1, 0, −3 and −4, (+1/−3) lies 1.72 eV above the valence-band top.", "At a charge of +1 it has in effect become N on Si's site beside a vacancy of N. No barrier to that change was calculated, so a plain vacancy may persist, with other levels. Only the nearest neighbours are listed, so longer bonds may be left out.", "HSE06 often makes so wide a gap too narrow, by a few tenths of an eV or, in the widest, by over 2 eV, so levels may lie further from one edge or both than is given, and one just inside the true gap may be missed."]}, "run_times": {"this_property": ["Our DFT code, r²SCAN single point (36 atoms, 24 k-points): 22 s on 4 vCPUs (AMD EPYC).", "Our DFT code, HSE06 single point with band energies (36 atoms, 12 k-points, bands at 1 k-point): 1.8 min on 16 vCPUs (AMD EPYC).", "Our DFT code, r²SCAN single point with band energies (36 atoms, 48 k-points, bands at 4 k-points): 13 s on 16 vCPUs (AMD EPYC).", "Our DFT code, r²SCAN DFPT Γ-point phonons, permittivity and Born charges with their ground state (36 atoms, 24 k-points, further k-points of its own for the field's response): 1.7 min on 16 vCPUs (AMD EPYC).", "pydefect, finite-size charge corrections, 65 runs: 2 to 6 s each on 4 vCPUs, summing to 3.4 min.", "Its runs, timed or not, include those on the perfect crystal, and the semilocal search for the defect's structures."]}}